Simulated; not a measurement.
{"material": "PbTiO₃/BaTiO₃ on PbTiO₃(001)", "family": "junctions of perovskite oxides", "design": {"substrate": "PbTiO3", "face": "001", "first": "PbTiO3", "second": "BaTiO3"}, "junction": "PbTiO₃/BaTiO₃ on PbTiO₃(001)", "structure": "perovskite", "substrate": "PbTiO₃", "face": "(001)", "method": {"program": "dft", "version": "0.2.0 for most permittivities and relaxations of superlattices", "settings": "PAW at 520 eV. Each layer is relaxed in r²SCAN as a strained bulk crystal. Its band edges are those of a dielectric-dependent hybrid, which is PBE0 with its share of exact exchange set once to the inverse of the layer's electronic permittivity in r²SCAN. r²SCAN adds the shifts from a finer k-mesh and from spin–orbit coupling. The potentials at the atoms of an r²SCAN superlattice line up the two layers, whose middles are held while the interfaces relax, and the barriers are the mean of its two interfaces'."}, "check_against_measurements": {"summary": "The barrier for holes was compared with five measured junctions (Schafranek et al., 2011; Treske et al., 2015; Baniecki et al., 2017; Kim et al., 2019; Hoffmann et al., 2026), which are too few for a verdict. Two of the five are photoemission values that their authors think 0.3 and 0.4 eV too small, and two more junctions were left out since laboratories disagree. Its mean error was 0.58 eV in a value, more than the measured values' mean size of 0.34 eV, and 0.43 eV in a change between two junctions, which beats predicting no change (0.73 eV) only through one of the five. Two barriers calculated as 1.1 eV were measured as 0.16 and 0.30 eV, and one calculated as −0.54 eV as 0.15 eV. HSE06, which hadn't been chosen beforehand, did better on the same five, with 0.37 eV in a value and 0.16 eV in a change. The barrier for electrons did worse than predicting no change, with a mean error of 1.2 eV on six junctions, whose values were derived from valence offsets and gaps, or from tunnelling fits that their authors call underestimates (Kim et al., 2017 and 2019; Cho et al., 2021). Alloys and the gaps are unchecked.", "properties": {"barrier for holes": {"bar": "missed, with too few cases, an error in a change of 0.43 eV, against a bar of 0.35 and 0.73 for predicting no change, and an error in a value of 0.58 eV, against a bar of 0.17", "least_change_taken_as_resolved": "0.75 eV"}}, "failed": {"barrier for electrons": "an error in a change of 0.83 eV, against a bar of 0.13 and 0.27 for predicting no change"}}, "warnings": "An alloy is one small ordered cell, the interfaces are undoped, and the atoms don't vibrate. Whether a layer could be grown, or would relax its strain, separate or take another structure, is untested. Each bulk layer keeps a centre of inversion, so a ferroelectric is calculated unpolarised. The superlattice's free planes can polarise. In five junctions with a titanate, barring their moves in the plane changed the r²SCAN line-up by up to 0.05 eV. Relaxed in the DFT code's r²SCAN, eleven alloys' lattice constants lay from 0.1% below to 0.8% above the interpolated ones, so an alloy's strains can be out by that much. Two B cations in equal amounts are in rock-salt order, whose gap may be far from a random alloy's. The layers share an AO plane at one interface and a BO₂ plane at the other, and the barriers are the mean of the two. Those planes leave no charge even where the cations' valences differ, so any electron gas is left out.", "definitions": "The barrier for electrons is the second layer's conduction edge less the first's, and that for holes is the first's valence edge less the second's. Of the four methods, the last is the result, and the only one that the check against measurements speaks of. The substrate only sets the lattice in the plane. Strain is positive under tension, against a lattice that in an alloy is interpolated linearly between calculated ones.", "barriers_from_the_first_layer_into_the_second_eV": {"r²SCAN": {"electrons": -0.192, "holes": 0.486}, "HSE06": {"electrons": -0.267, "holes": 0.81}, "dielectric-dependent hybrid": {"electrons": -0.139, "holes": 0.847}, "that hybrid with spin–orbit coupling": {"electrons": -0.11, "holes": 0.841}}, "calculated_alignment": "staggered (type II)", "layers": [{"material": "PbTiO₃", "is_an_ordered_model_of_an_alloy": false, "strains_along_the_cell_vectors_in_the_plane_percent": [0.0, 0.0], "principal_strains_in_the_plane_percent": [-0.0, -0.0], "strain_along_the_growth_percent": -0.04, "mean_bonds_A": {"Ti–O": 1.969}, "mean_B_O_B_angles_degrees": {"in the plane": 175.1, "across the plane": 173.2}, "electronic_permittivity_r2scan": 7.59, "share_of_exact_exchange": 0.132, "orbitals_of_the_edges_r2scan": {"valence": {"O 2p": 0.735, "Pb 6s": 0.264}, "conduction": {"Ti 3d": 0.999}}, "gap_eV": {"r²SCAN": 1.869, "HSE06": 2.681, "dielectric-dependent hybrid": 2.5, "that hybrid with spin–orbit coupling": 2.467}, "structure_before_relaxing_A": {"symbols": ["O", "O", "O", "O", "O", "O", "O", "O", "O", "O", "O", "O", "Ti", "Ti", "Ti", "Ti", "Pb", "Pb", "Pb", "Pb"], "cell": [[5.564, 0.0, 0.0], [0.0, 5.564, 0.0], [0.0, 0.0, 7.869]], "positions": [[1.2519, 1.5301, -0.196717], [4.0339, 1.2519, 0.196717], [1.5301, 4.3121, -0.196717], [4.3121, 4.0339, 0.196717], [0.278211, 0.0, 1.96725], [2.503789, 2.782, 1.96725], [1.2519, 1.5301, 4.131217], [4.0339, 1.2519, 3.737783], [1.5301, 4.3121, 4.131217], [4.3121, 4.0339, 3.737783], [-0.278211, 0.0, 5.90175], [3.060211, 2.782, 5.90175], [0.0, 0.0, 0.0], [2.782, 2.782, 0.0], [0.0, 0.0, 3.9345], [2.782, 2.782, 3.9345], [2.782, 0.0, 1.96725], [0.0, 2.782, 1.96725], [2.782, 0.0, 5.90175], [0.0, 2.782, 5.90175]]}, "structure_after_relaxing_A": {"symbols": ["O", "O", "O", "O", "O", "O", "O", "O", "O", "O", "O", "O", "Ti", "Ti", "Ti", "Ti", "Pb", "Pb", "Pb", "Pb"], "cell": [[5.564, 0.0, 0.0], [0.0, 5.564, 0.0], [0.0, 0.0, 7.865504]], "positions": [[1.386644, 1.395378, 7.780727], [4.168644, 1.386622, 0.084777], [1.395356, 4.177378, 7.780727], [4.177356, 4.168622, 0.084777], [0.11745, 0.000307, 1.966376], [2.66455, 2.782307, 1.966376], [1.386644, 1.395378, 4.017528], [4.168644, 1.386622, 3.847975], [1.395356, 4.177378, 4.017528], [4.177356, 4.168622, 3.847975], [5.44655, -0.000307, 5.899128], [2.89945, 2.781693, 5.899128], [-0.0, 0.0, 0.0], [2.782, 2.782, 0.0], [-0.0, 0.0, 3.932752], [2.782, 2.782, 3.932752], [2.786169, -0.000458, 1.966376], [-0.004169, 2.781542, 1.966376], [2.777831, 0.000458, 5.899128], [0.004169, 2.782458, 5.899128]]}}, {"material": "BaTiO₃", "is_an_ordered_model_of_an_alloy": false, "strains_along_the_cell_vectors_in_the_plane_percent": [-1.5, -1.5], "principal_strains_in_the_plane_percent": [-1.5, -1.5], "strain_along_the_growth_percent": 1.13, "mean_bonds_A": {"Ti–O": 1.985}, "mean_B_O_B_angles_degrees": {"in the plane": 180.0, "across the plane": 180.0}, "electronic_permittivity_r2scan": 6.02, "share_of_exact_exchange": 0.166, "orbitals_of_the_edges_r2scan": {"valence": {"O 2p": 1.0}, "conduction": {"Ti 3d": 1.0}}, "gap_eV": {"r²SCAN": 2.163, "HSE06": 3.224, "dielectric-dependent hybrid": 3.209, "that hybrid with spin–orbit coupling": 3.198}, "structure_before_relaxing_A": {"symbols": ["O", "O", "O", "O", "O", "O", "O", "O", "O", "O", "O", "O", "Ti", "Ti", "Ti", "Ti", "Ba", "Ba", "Ba", "Ba"], "cell": [[5.564, 0.0, 0.0], [0.0, 5.564, 0.0], [0.0, 0.0, 8.060996]], "positions": [[1.2519, 1.5301, -0.201547], [4.0339, 1.2519, 0.201547], [1.5301, 4.3121, -0.201547], [4.3121, 4.0339, 0.201547], [0.278169, 0.0, 2.015249], [2.503831, 2.782, 2.015249], [1.2519, 1.5301, 4.232046], [4.0339, 1.2519, 3.828951], [1.5301, 4.3121, 4.232046], [4.3121, 4.0339, 3.828951], [-0.278169, 0.0, 6.045747], [3.060169, 2.782, 6.045747], [0.0, 0.0, 0.0], [2.782, 2.782, 0.0], [0.0, 0.0, 4.030498], [2.782, 2.782, 4.030498], [2.782, 0.0, 2.015249], [0.0, 2.782, 2.015249], [2.782, 0.0, 6.045747], [0.0, 2.782, 6.045747]]}, "structure_after_relaxing_A": {"symbols": ["O", "O", "O", "O", "O", "O", "O", "O", "O", "O", "O", "O", "Ti", "Ti", "Ti", "Ti", "Ba", "Ba", "Ba", "Ba"], "cell": [[5.564, 0.0, 0.0], [0.0, 5.564, 0.0], [0.0, 0.0, 8.078322]], "positions": [[1.391002, 1.391025, 8.078313], [4.173002, 1.390975, 9e-06], [1.390998, 4.173025, 8.078313], [4.172998, 4.172975, 9e-06], [-4e-05, -4e-06, 2.01958], [2.78204, 2.781996, 2.01958], [1.391002, 1.391025, 4.03917], [4.173002, 1.390975, 4.039152], [1.390998, 4.173025, 4.03917], [4.172998, 4.172975, 4.039152], [5.56404, 4e-06, 6.058741], [2.78196, 2.782004, 6.058741], [-0.0, 0.0, 0.0], [2.782, 2.782, 0.0], [-0.0, 0.0, 4.039161], [2.782, 2.782, 4.039161], [2.781977, 3.2e-05, 2.01958], [2.3e-05, 2.782032, 2.01958], [2.782023, -3.2e-05, 6.058741], [-2.3e-05, 2.781968, 6.058741]]}}], "superlattice": {"thicknesses_A": {"BaTiO₃": 22.2, "PbTiO₃": 25.6}, "atoms_held": [1, 3, 6, 8, 11, 14, 17, 20, 23, 26, 29, 31, 34, 36, 39, 42, 45, 48, 51, 53, 56, 59, 63, 66, 70, 73, 76, 79, 82, 85, 89, 92, 95, 98, 102, 105, 108, 111, 115, 118], "structure_before_relaxing_A": {"symbols": ["O", "O", "O", "O", "O", "O", "O", "O", "O", "O", "O", "O", "O", "O", "O", "O", "O", "O", "O", "O", "O", "O", "O", "O", "O", "O", "O", "O", "O", "O", "O", "O", "O", "Ti", "Ti", "Ti", "Ti", "Ti", "Ti", "Ti", "Ti", "Ti", "Ti", "Ti", "Ba", "Ba", "Ba", "Ba", "Ba", "Ba", "Ba", "Ba", "Ba", "Ba", "Ba", "O", "O", "O", "O", "O", "O", "O", "O", "O", "O", "O", "O", "O", "O", "O", "O", "O", "O", "O", "O", "O", "O", "O", "O", "O", "O", "O", "O", "O", "O", "O", "O", "O", "O", "O", "O", "O", "O", "O", "Ti", "Ti", "Ti", "Ti", "Ti", "Ti", "Ti", "Ti", "Ti", "Ti", "Ti", "Ti", "Ti", "Pb", "Pb", "Pb", "Pb", "Pb", "Pb", "Pb", "Pb", "Pb", "Pb", "Pb", "Pb", "Pb"], "cell": [[5.564, 0.0, 0.0], [0.0, 5.564, 0.0], [0.0, 0.0, 47.778274]], "positions": [[1.391002, 1.391025, 47.778265], [1.391002, 1.391025, 8.078313], [1.391002, 1.391025, 16.156635], [4.173002, 1.390975, 8.078331], [4.173002, 1.390975, 16.156653], [1.390998, 4.173025, 47.778265], [1.390998, 4.173025, 8.078313], [1.390998, 4.173025, 16.156635], [4.172998, 4.172975, 8.078331], [4.172998, 4.172975, 16.156653], [5.56396, 5.563996, 2.01958], [5.56396, 5.563996, 10.097902], [5.56396, 5.563996, 18.176224], [2.78204, 2.781996, 2.01958], [2.78204, 2.781996, 10.097902], [2.78204, 2.781996, 18.176224], [1.391002, 1.391025, 4.03917], [1.391002, 1.391025, 12.117492], [1.391002, 1.391025, 20.195814], [4.173002, 1.390975, 4.039152], [4.173002, 1.390975, 12.117474], [4.173002, 1.390975, 20.195796], [1.390998, 4.173025, 4.03917], [1.390998, 4.173025, 12.117492], [1.390998, 4.173025, 20.195814], [4.172998, 4.172975, 4.039152], [4.172998, 4.172975, 12.117474], [4.172998, 4.172975, 20.195796], [4e-05, 4e-06, 6.058741], [4e-05, 4e-06, 14.137063], [2.78196, 2.782004, 6.058741], [2.78196, 2.782004, 14.137063], [2.78196, 2.782004, 22.215385], [0.0, 0.0, 0.0], [0.0, 0.0, 8.078322], [0.0, 0.0, 16.156644], [2.782, 2.782, 8.078322], [2.782, 2.782, 16.156644], [0.0, 0.0, 4.039161], [0.0, 0.0, 12.117483], [0.0, 0.0, 20.195805], [2.782, 2.782, 4.039161], [2.782, 2.782, 12.117483], [2.782, 2.782, 20.195805], [2.781977, 3.2e-05, 2.01958], [2.781977, 3.2e-05, 10.097902], [2.781977, 3.2e-05, 18.176224], [2.3e-05, 2.782032, 2.01958], [2.3e-05, 2.782032, 10.097902], [2.3e-05, 2.782032, 18.176224], [2.782023, 5.563968, 6.058741], [2.782023, 5.563968, 14.137063], [5.563977, 2.781968, 6.058741], [5.563977, 2.781968, 14.137063], [5.563977, 2.781968, 22.215385], [1.386644, 1.395378, 24.096985], [1.386644, 1.395378, 31.962489], [1.386644, 1.395378, 39.827993], [4.168644, 1.386622, 24.266539], [4.168644, 1.386622, 32.132043], [4.168644, 1.386622, 39.997547], [4.168644, 1.386622, 0.084777], [1.395356, 4.177378, 24.096985], [1.395356, 4.177378, 31.962489], [1.395356, 4.177378, 39.827993], [4.177356, 4.168622, 24.266539], [4.177356, 4.168622, 32.132043], [4.177356, 4.168622, 39.997547], [4.177356, 4.168622, 0.084777], [0.11745, 0.000307, 26.148138], [0.11745, 0.000307, 34.013642], [0.11745, 0.000307, 41.879146], [2.66455, 2.782307, 26.148138], [2.66455, 2.782307, 34.013642], [2.66455, 2.782307, 41.879146], [1.386644, 1.395378, 28.19929], [1.386644, 1.395378, 36.064794], [1.386644, 1.395378, 43.930298], [4.168644, 1.386622, 28.029737], [4.168644, 1.386622, 35.895241], [4.168644, 1.386622, 43.760745], [1.395356, 4.177378, 28.19929], [1.395356, 4.177378, 36.064794], [1.395356, 4.177378, 43.930298], [4.177356, 4.168622, 28.029737], [4.177356, 4.168622, 35.895241], [4.177356, 4.168622, 43.760745], [5.44655, 5.563693, 22.215386], [5.44655, 5.563693, 30.08089], [5.44655, 5.563693, 37.946394], [5.44655, 5.563693, 45.811898], [2.89945, 2.781693, 30.08089], [2.89945, 2.781693, 37.946394], [2.89945, 2.781693, 45.811898], [0.0, 0.0, 24.181762], [0.0, 0.0, 32.047266], [0.0, 0.0, 39.91277], [2.782, 2.782, 24.181762], [2.782, 2.782, 32.047266], [2.782, 2.782, 39.91277], [2.782, 2.782, 0.0], [0.0, 0.0, 28.114514], [0.0, 0.0, 35.980018], [0.0, 0.0, 43.845522], [2.782, 2.782, 28.114514], [2.782, 2.782, 35.980018], [2.782, 2.782, 43.845522], [2.786169, 5.563542, 26.148138], [2.786169, 5.563542, 34.013642], [2.786169, 5.563542, 41.879146], [5.559831, 2.781542, 26.148138], [5.559831, 2.781542, 34.013642], [5.559831, 2.781542, 41.879146], [2.777831, 0.000458, 22.215386], [2.777831, 0.000458, 30.08089], [2.777831, 0.000458, 37.946394], [2.777831, 0.000458, 45.811898], [0.004169, 2.782458, 30.08089], [0.004169, 2.782458, 37.946394], [0.004169, 2.782458, 45.811898]]}, "structure_after_relaxing_A": {"symbols": ["O", "O", "O", "O", "O", "O", "O", "O", "O", "O", "O", "O", "O", "O", "O", "O", "O", "O", "O", "O", "O", "O", "O", "O", "O", "O", "O", "O", "O", "O", "O", "O", "O", "Ti", "Ti", "Ti", "Ti", "Ti", "Ti", "Ti", "Ti", "Ti", "Ti", "Ti", "Ba", "Ba", "Ba", "Ba", "Ba", "Ba", "Ba", "Ba", "Ba", "Ba", "Ba", "O", "O", "O", "O", "O", "O", "O", "O", "O", "O", "O", "O", "O", "O", "O", "O", "O", "O", "O", "O", "O", "O", "O", "O", "O", "O", "O", "O", "O", "O", "O", "O", "O", "O", "O", "O", "O", "O", "O", "Ti", "Ti", "Ti", "Ti", "Ti", "Ti", "Ti", "Ti", "Ti", "Ti", "Ti", "Ti", "Ti", "Pb", "Pb", "Pb", "Pb", "Pb", "Pb", "Pb", "Pb", "Pb", "Pb", "Pb", "Pb", "Pb"], "cell": [[5.564, 0.0, 0.0], [0.0, 5.564, 0.0], [0.0, 0.0, 47.778274]], "positions": [[1.390632, 1.329478, 47.792395], [1.391002, 1.391025, 8.078313], [1.353351, 1.38276, 16.151792], [4.173002, 1.390975, 8.078331], [4.136873, 1.397066, 16.152314], [1.382517, 4.110719, 47.787517], [1.390998, 4.173025, 8.078313], [1.353033, 4.17851, 16.152808], [4.172998, 4.172975, 8.078331], [4.135962, 4.165721, 16.151814], [5.567662, 5.548567, 2.038448], [5.56396, 5.563996, 10.097902], [5.548977, 5.561757, 18.167893], [2.777421, 2.766461, 2.038472], [2.78204, 2.781996, 10.097902], [2.767055, 2.779743, 18.163456], [1.383421, 1.352865, 4.052498], [1.391002, 1.391025, 12.117492], [1.343975, 1.375254, 20.17453], [4.180558, 1.35331, 4.050322], [4.173002, 1.390975, 12.117474], [4.118827, 1.373038, 20.191265], [1.398229, 4.135218, 4.052818], [1.390998, 4.173025, 12.117492], [1.351114, 4.164926, 20.177022], [4.165096, 4.134971, 4.04987], [4.172998, 4.172975, 12.117474], [4.129592, 4.151424, 20.177342], [-0.00046, -0.007617, 6.068616], [4e-05, 4e-06, 14.137063], [2.782446, 2.774421, 6.068567], [2.78196, 2.782004, 14.137063], [2.776025, 2.727469, 22.174848], [0.004269, 0.099354, 0.020077], [0.0, 0.0, 8.078322], [0.062051, 0.001526, 16.149535], [2.782, 2.782, 8.078322], [2.843454, 2.784175, 16.153821], [0.001723, 0.066311, 4.049696], [0.0, 0.0, 12.117483], [0.089073, 0.01607, 20.175635], [2.782982, 2.848321, 4.04974], [2.782, 2.782, 12.117483], [2.845979, 2.814509, 20.183772], [2.782959, 0.022861, 2.037569], [2.781977, 3.2e-05, 10.097902], [2.804907, 0.005957, 18.170214], [0.001675, 2.804744, 2.037547], [2.3e-05, 2.782032, 10.097902], [0.01595, 2.783257, 18.16067], [2.782617, 5.5734, 6.070611], [2.782023, 5.563968, 14.137063], [5.564362, 2.791385, 6.070568], [5.563977, 2.781968, 14.137063], [5.598869, 2.801604, 22.17603], [1.341139, 1.363604, 24.152482], [1.386644, 1.395378, 31.962489], [1.403765, 1.317829, 39.843577], [4.096018, 1.330722, 24.174326], [4.168644, 1.386622, 32.132043], [4.157818, 1.332052, 39.96902], [4.164627, 1.329946, 0.026427], [1.333794, 4.131709, 24.182493], [1.395356, 4.177378, 31.962489], [1.364444, 4.09741, 39.849014], [4.126409, 4.13902, 24.168463], [4.177356, 4.168622, 32.132043], [4.174164, 4.116144, 39.966281], [4.172656, 4.112658, 0.031993], [-0.059743, -0.060896, 26.140627], [0.11745, 0.000307, 34.013642], [0.055697, -0.098883, 41.885308], [2.679046, 2.711015, 26.138979], [2.66455, 2.782307, 34.013642], [2.709427, 2.681602, 41.885338], [1.34486, 1.355996, 28.162571], [1.386644, 1.395378, 36.064794], [1.407387, 1.311483, 43.883018], [4.10217, 1.328105, 28.078774], [4.168644, 1.386622, 35.895241], [4.148846, 1.308832, 43.827742], [1.31404, 4.103662, 28.142763], [1.395356, 4.177378, 36.064794], [1.364327, 4.090162, 43.881203], [4.129091, 4.141232, 28.085069], [4.177356, 4.168622, 35.895241], [4.186288, 4.09408, 43.826867], [5.466463, 5.561335, 22.173362], [5.437486, 5.516982, 30.079534], [5.44655, 5.563693, 37.946394], [5.531015, 5.46185, 45.828465], [2.808033, 2.734375, 30.078594], [2.89945, 2.781693, 37.946394], [2.800343, 2.681372, 45.828378], [0.104107, 0.045023, 24.169299], [0.0, 0.0, 32.047266], [-0.000282, 0.097683, 39.907603], [2.850863, 2.849045, 24.166169], [2.782, 2.782, 32.047266], [2.798575, 2.879485, 39.907971], [2.790331, 2.88151, 0.020293], [0.071476, 0.068915, 28.116035], [0.0, 0.0, 35.980018], [0.011177, 0.125555, 43.853835], [2.871465, 2.849111, 28.113486], [2.782, 2.782, 35.980018], [2.787422, 2.907647, 43.854277], [2.972052, 5.723807, 26.116241], [2.786169, 5.563542, 34.013642], [2.795264, 5.789774, 41.886252], [5.745211, 2.936787, 26.162162], [5.559831, 2.781542, 34.013642], [5.595612, 3.008285, 41.884998], [2.958993, 0.114871, 22.173591], [2.886931, 0.11472, 30.074097], [2.777831, 0.000458, 37.946394], [2.806097, 0.225466, 45.827907], [0.129219, 2.891345, 30.087845], [0.004169, 2.782458, 37.946394], [0.017722, 3.007263, 45.828245]]}}, "run_times": ["r²SCAN relaxation of a strained layer in the DFT code, 4 runs (20 atoms): 33 to 57 s each on 16 vCPUs (AMD EPYC, Intel Xeon).", "r²SCAN bands and permittivity of a strained layer in the DFT code, 2 runs (20 atoms): 102 s each on 16 vCPUs (Intel Xeon).", "r²SCAN, HSE06, dielectric-dependent hybrid and spin–orbit levels of a strained layer in the DFT code, 2 runs (20 atoms): 115 to 118 s each on 16 vCPUs (AMD EPYC, Intel Xeon).", "r²SCAN relaxation of the superlattice (120 atoms): 628 s on 16 vCPUs (Intel Xeon)."]}